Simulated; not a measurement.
{"formula": "PrMnGeO5", "space_group": "P-1", "property": "effective masses", "method": {"name": "r²SCAN+U without spin–orbit coupling or phonons, as the bare bands' conductivity masses, averaged over each edge's carriers at 300 K", "program": "Our DFT code and BoltzTraP2 26.3.1"}, "notes": ["A carrier's mass is the harmonic mean over directions.", "The distance to the next band is the least at one k-point, among the states within 0.1 eV of the edge.", "Real 4f levels, which are left out, can lie within the gap, and then take the place of a band edge.", "The moments are held in their order, which a real crystal may have lost at 300 K. Another order, even of nearly the same energy, can halve or double a heavy mass.", "Values are capped at 50 mₑ. A heavier mass is only rough, and the interpolation's noise can make it far too light.", "These masses can depend strongly on the U, and with the same U two codes differed by a quarter in one of our tests. Real carriers in such a crystal may hop as small polarons, which are left out.", "The remaining notes are on the crystal's structure and ground state.", "Pr is calculated as trivalent, with its 4f electrons held in the core, so their moment and levels are left out. Its PAW file is pslibrary's, regenerated with an added f projector that was set by agreement with VASP.", "Pr's filled 4f level can really lie above the anions' bands, and narrow the gap greatly.", "In our tests on oxides, the gap in r²SCAN with a U missed measured ones by 0.5 eV on average, and was about as often too wide as too narrow.", "r²SCAN+U can choose the wrong magnetic order, or give one to a crystal that really has none."], "caution": "Some of these results are doubtful; see the notes after them.", "values": {"electron_mass_mₑ": 2.6, "electron_masses_by_direction_mₑ": {"at 5° from c": 1.1, "at 22° from b": 5.2, "normal to the bc plane": "over 50"}, "electron_density_of_states_mass_mₑ": 4.0, "effective_density_of_conduction_states_at_300_K_per_cm3": 2e+20, "distance_to_the_next_conduction_band_of_its_spin_eV": 1.1, "hole_mass_mₑ": 3.9, "hole_masses_by_direction_mₑ": {"at 5° from b": 1.5, "at 15° from the normal to the ab plane": 11, "at 2° from the normal to the bc plane": "over 50"}, "hole_density_of_states_mass_mₑ": 5.0, "effective_density_of_valence_states_at_300_K_per_cm3": 2.8e+20, "distance_to_the_next_valence_band_of_its_spin_eV": 0.1}, "structure": {"cell": {"a": 5.68, "b": 5.749, "c": 6.968, "alpha": 106.29, "beta": 99.29, "gamma": 107.34}, "sites": [["Pr", "2i", 0.3498, 0.6898, 0.2202], ["Mn", "1a", 0, 0, 0], ["Mn", "1b", 0, 0, 0.5], ["Ge", "2i", 0.3033, 0.662, 0.7333], ["O", "2i", 0.0632, 0.6709, 0.8655], ["O", "2i", 0.0624, 0.9151, 0.238], ["O", "2i", 0.2675, 0.3497, 0.577], ["O", "2i", 0.3241, 0.8662, 0.5891], ["O", "2i", 0.4234, 0.258, 0.0621]], "relaxed_in": "r²SCAN+U (U = 1.7 eV on Mn)", "starting_structure": "a calculated one from the Materials Project"}, "ground_state": {"method": "r²SCAN+U", "program": "our DFT code", "energy_above_hull_meV_per_atom": 0, "magnetic_order_without_4f_moments": "antiferromagnetic"}, "notes_on_the_results": {"notes": ["Electrons: 1.05 mₑ at 5° from c, 5.22 at 22° from b and 520 normal to the bc plane, with a harmonic mean of 2.61. Their density-of-states mass, with all bands and valleys, is 4.02 mₑ. At the edge's own wavevector, the next band of its spin lies 1.28 eV higher. Among the states within 0.1 eV of the edge, that vertical distance falls to about 1.10 eV.", "Holes: 1.48 mₑ at 5° from b, 11.0 at 15° from the normal to the ab plane and 89 at 2° from the normal to the bc plane, with a harmonic mean of 3.86. Their density-of-states mass, with all bands and valleys, is 5.03 mₑ. At the edge's own wavevector, the next band of its spin lies 0.15 eV lower. Among the states within 0.1 eV of the edge, that vertical distance falls to about 0.10 eV.", "The gap of these bands, 1.51 eV, is well under HSE06's, 2.99, but HSE06 can overstate the gaps of such compounds, so either may be the nearer.", "The magnetic cell is twice as large as the crystal's primitive cell. That folds the bands, so the next band can be the same one, brought from another wavevector."], "on_the_method": {"known_error": "We have no test on magnets or on bands as narrow as its holes', whose masses depend strongly on the functional and the U, and whose real carriers often hop as small polarons."}}, "run_times": {"this_property": ["Our DFT code, r²SCAN+U single point with band energies, 5 runs (32 atoms, 144 k-points, spin-polarised): from 72 s (bands at 74 k-points) to 2.5 min (bands at 320 k-points) on 16 vCPUs (AMD EPYC), summing to 9.9 min.", "BoltzTraP2, band interpolation and Boltzmann transport (32 atoms, 8 bands, 600 irreducible k-points): 7 s on 4 vCPUs (AMD EPYC).", "Together these used 2.6 vCPU-hours."]}}